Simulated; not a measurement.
{"series": "A vacancy of N, in a stack of monoclinic ZrO₂(010) between TiN(001) electrodes with 5.5 more O per nm², by its depth", "what_changes": "its depth", "about": "These values are gathered from the members' own records, and the series may have further members that aren't given here. A pair of members is compared in the methods that have both. The methods disagree on it if two put it in opposite orders, each by more than any stated margin, and it's otherwise too close to tell if one is within that margin. Signs are counted likewise. A percentage is null where the mean size is within the margin. Agreement between methods doesn't show that they're right.", "quantities": [{"quantity": "the formation energy at the electrode's Fermi level, with atoms from their elements, in eV", "methods_and_checks": ["Plane-wave PAW DFT, with waves that fade out about a cutoff of 510 eV and end at 561, a shifted 2×2×1 k-mesh and 0.2 eV of Gaussian smearing, extrapolated to none. The meta-GGA r²SCAN relaxed all the atoms, and so did the screened hybrid HSE06 for a defect that was put over 3.5 Å into the oxide. The other values, with the meta-GGA LAK's and the GGA PBEsol's, are single points on r²SCAN's structures. Each functional's last run had a search for lower electronic states, and a free spin unless a note says otherwise. A hybrid gives the oxide the widest gap of these, and is the least suited to the metal. Against 10 measured barriers for electrons, in stacks with stoichiometric interfaces, HSE06 was 1.34 eV off on average (42% of their size), mostly too low. That failed our check, as it did no better between like cases than predicting no change. Against 8 measured barriers for electrons, in stacks with oxidised interfaces, HSE06 was 0.80 eV off on average (25% of their size), mostly too low. That failed our check, as it did no better between like cases than predicting no change. A defect's shift of the barrier had the measured sign in 9 of 9 cases in HSE06, as a median over sites, though 7 of those medians were under 0.1 eV. No formation energy or size of a shift was checked. The cell is neutral, so any charge on the defect comes from the electrodes, whose Fermi level sets it. Every value is for this cell's 9.2 × 10¹³ defects per cm², with no correction to a lone defect. Inside the oxide that density favours smaller charges, lowers a positive defect's levels and raises a negative one's. No value has vibrations or temperature."], "members": [{"member": "4.3 Å inside the electrode from interface 1, where N53 had six Ti", "HSE06": 2.96, "LAK": 3.06, "r²SCAN": 3.2, "PBEsol": 2.98}, {"member": "in the electrode's outer plane at interface 1, where N100 had five Ti", "note": "In r²SCAN O292 has left its own site and taken the N's, so the values include that move, and the vacancy is no longer at the place given. In r²SCAN the bonding also changed over 5 Å from the defect (O124–Zr130), which is particular to this model, and the bands' shifts include that dipole. Atoms there moved by up to 0.9 Å, so in another cell the energy could differ by half an eV or more. The barrier's shift is this form's, and not the defect's in general. In r²SCAN another form, in which no atom has left its site, is 3.38 eV higher, and at this cell's density shifts it by +0.01 eV instead of −0.15.", "HSE06": -0.94, "LAK": -0.64, "r²SCAN": -0.66, "PBEsol": -0.92}], "agreement": {"margin": 0.05, "all methods": {"on_each_member's_sign": {"agree": 2, "disagree": 0}, "on_each_pair's_order": {"agree": 1, "disagree": 0}}, "LAK against HSE06": {"on_each_member's_sign": {"agree": 2, "disagree": 0}, "on_each_pair's_order": {"agree": 1, "disagree": 0}, "mean_difference": 0.2, "mean_absolute_difference_as_percent_of_the_mean_size": 10.3, "mean_absolute_difference_in_changes_between_members_as_percent_of_their_mean_size": 5.1}, "r²SCAN against HSE06": {"on_each_member's_sign": {"agree": 2, "disagree": 0}, "on_each_pair's_order": {"agree": 1, "disagree": 0}, "mean_difference": 0.26, "mean_absolute_difference_as_percent_of_the_mean_size": 13.3, "mean_absolute_difference_in_changes_between_members_as_percent_of_their_mean_size": 1.0}, "PBEsol against HSE06": {"on_each_member's_sign": {"agree": 2, "disagree": 0}, "on_each_pair's_order": {"agree": 1, "disagree": 0}, "mean_difference": 0.02, "mean_absolute_difference_as_percent_of_the_mean_size": 1.0, "mean_absolute_difference_in_changes_between_members_as_percent_of_their_mean_size": 0.0}}}, {"quantity": "the shift of the electron barrier at the nearer interface, in eV", "methods_and_checks": ["Plane-wave PAW DFT, with waves that fade out about a cutoff of 510 eV and end at 561, a shifted 2×2×1 k-mesh and 0.2 eV of Gaussian smearing, extrapolated to none. The meta-GGA r²SCAN relaxed all the atoms, and so did the screened hybrid HSE06 for a defect that was put over 3.5 Å into the oxide. The other values, with the meta-GGA LAK's and the GGA PBEsol's, are single points on r²SCAN's structures. Each functional's last run had a search for lower electronic states, and a free spin unless a note says otherwise. A hybrid gives the oxide the widest gap of these, and is the least suited to the metal. Against 10 measured barriers for electrons, in stacks with stoichiometric interfaces, HSE06 was 1.34 eV off on average (42% of their size), mostly too low. That failed our check, as it did no better between like cases than predicting no change. Against 8 measured barriers for electrons, in stacks with oxidised interfaces, HSE06 was 0.80 eV off on average (25% of their size), mostly too low. That failed our check, as it did no better between like cases than predicting no change. A defect's shift of the barrier had the measured sign in 9 of 9 cases in HSE06, as a median over sites, though 7 of those medians were under 0.1 eV. No formation energy or size of a shift was checked. The cell is neutral, so any charge on the defect comes from the electrodes, whose Fermi level sets it. Every value is for this cell's 9.2 × 10¹³ defects per cm², with no correction to a lone defect. Inside the oxide that density favours smaller charges, lowers a positive defect's levels and raises a negative one's. No value has vibrations or temperature."], "members": [{"member": "4.3 Å inside the electrode from interface 1, where N53 had six Ti", "HSE06": 0.01, "LAK": 0.01, "r²SCAN": 0.02, "PBEsol": 0.02}, {"member": "in the electrode's outer plane at interface 1, where N100 had five Ti", "note": "In r²SCAN O292 has left its own site and taken the N's, so the values include that move, and the vacancy is no longer at the place given. In r²SCAN the bonding also changed over 5 Å from the defect (O124–Zr130), which is particular to this model, and the bands' shifts include that dipole. Atoms there moved by up to 0.9 Å, so in another cell the energy could differ by half an eV or more. The barrier's shift is this form's, and not the defect's in general. In r²SCAN another form, in which no atom has left its site, is 3.38 eV higher, and at this cell's density shifts it by +0.01 eV instead of −0.15.", "HSE06": -0.14, "LAK": -0.15, "r²SCAN": -0.15, "PBEsol": -0.14}], "agreement": {"margin": 0.02, "all methods": {"on_each_member's_sign": {"agree": 1, "disagree": 0, "too_close_to_tell": 1}, "on_each_pair's_order": {"agree": 1, "disagree": 0}}, "LAK against HSE06": {"on_each_member's_sign": {"agree": 1, "disagree": 0, "too_close_to_tell": 1}, "on_each_pair's_order": {"agree": 1, "disagree": 0}, "mean_difference": -0.005, "mean_absolute_difference_as_percent_of_the_mean_size": 6.7, "mean_absolute_difference_in_changes_between_members_as_percent_of_their_mean_size": 6.7}, "r²SCAN against HSE06": {"on_each_member's_sign": {"agree": 1, "disagree": 0, "too_close_to_tell": 1}, "on_each_pair's_order": {"agree": 1, "disagree": 0}, "mean_difference": 0.0, "mean_absolute_difference_as_percent_of_the_mean_size": 13.3, "mean_absolute_difference_in_changes_between_members_as_percent_of_their_mean_size": 13.3}, "PBEsol against HSE06": {"on_each_member's_sign": {"agree": 1, "disagree": 0, "too_close_to_tell": 1}, "on_each_pair's_order": {"agree": 1, "disagree": 0}, "mean_difference": 0.005, "mean_absolute_difference_as_percent_of_the_mean_size": 6.7, "mean_absolute_difference_in_changes_between_members_as_percent_of_their_mean_size": 6.7}}}]}